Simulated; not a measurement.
{"formula": "K3La2PaSe6", "space_group": "C2/m", "property": "electric field gradients and quadrupole couplings", "method": {"name": "r²SCAN+rVV10", "program": "dft", "known_error": "In our tests on 74 crystals, none a known magnet or with a U, 83 quadrupole couplings lay typically 10% from the measured ones, but small ones can be far off, and in four salts with nearly degenerate d orbitals Fe's Mössbauer splittings were mostly 1.6 to 3 times too large."}, "notes": ["The gradients are for atoms at rest. Vzz is the tensor's principal value of largest size. A coupling is the size of eQVzz/h, for the isotope's tabulated quadrupole moment Q (Stone, IAEA, INDC(NDS)-0833, 2021). A site's number counts its element's sites in the structure's order.", "Spin–orbit coupling is left out, which can move the gradients at and beside Pa. In our tests it moved some heavy elements' by next to nothing, and Bi's in Bi₂Se₃ by over half.", "The gradients are those of the magnetic state, whose order, uneven filling of the orbitals or slight distortion can give a site a gradient or an asymmetry that the structure's symmetry forbids. Where it makes a site's atoms differ, the largest is given. An NQR line leaves out the hyperfine field of that order, which would split it.", "The remaining notes are on the crystal's structure and ground state.", "Few compounds of Pa have been made, so a missing competing phase is likelier than usual.", "A partly filled 5f shell has several states in r²SCAN, and a calculation can end in one that is up to 0.1 eV per atom above the lowest, with another gap and another ranking of the magnetic orders.", "r²SCAN puts the filled 5f levels of protactinium too high and the empty ones too low, which can close a gap.", "r²SCAN+rVV10 can give a metal moments that are too large, or that the real one lacks, and can choose the wrong order."], "caution": "Some of these results are doubtful; see the notes after them.", "values": {"sites": {"K1": {"Vzz_1e21_V_per_m2": -1.12, "asymmetry": 0.16, "isotope": "39K", "quadrupole_coupling_size_MHz": 1.63, "highest_NQR_line_MHz": 0.817}, "K2": {"Vzz_1e21_V_per_m2": -1.03, "asymmetry": 0.01, "isotope": "39K", "quadrupole_coupling_size_MHz": 1.51, "highest_NQR_line_MHz": 0.753}, "La": {"Vzz_1e21_V_per_m2": 3.75, "asymmetry": 0.01, "Vzz_axis": "at 56° to its shortest bond (to Se)", "isotope": "139La", "quadrupole_coupling_size_MHz": 18.7, "highest_NQR_line_MHz": 4.0}, "Pa": {"Vzz_1e21_V_per_m2": null}, "Se1": {"Vzz_1e21_V_per_m2": -0.31, "asymmetry": 0.92}, "Se2": {"Vzz_1e21_V_per_m2": 0.64, "asymmetry": 0.85}}}, "structure": {"cell": {"a": 7.535, "b": 13.066, "c": 7.967, "beta": 108.4}, "sites": [["K", "2a", 0, 0, 0], ["K", "4g", 0, 0.3308, 0], ["La", "4h", 0, 0.165, 0.5], ["Pa", "2d", 0, 0.5, 0.5], ["Se", "4i", 0.2501, 0, 0.7176], ["Se", "8j", 0.2331, 0.3376, 0.7158]], "relaxed_in": "r²SCAN+rVV10", "starting_structure": "a calculated one from the Alexandria database"}, "ground_state": {"method": "r²SCAN+rVV10", "program": "dft", "energy_above_hull_meV_per_atom": 26, "magnetic_order": "antiferromagnetic"}, "notes_on_the_results": {"notes": ["In 10²¹ V/m², Vzz comes out as +8.58 (asymmetry 0.52) at Pa. That isn't given as a value, since the f shell may be partly filled, and this calculation can't be relied on for which of its orbitals are filled.", "At K1, K2, Se1 and Se2, a coarser mesh of k-points may change the gradient by up to a quarter, or by 0.04 × 10²¹ V/m² where it is small.", "Where the asymmetry is near 1, Vzz's sign and axis say little.", "The remaining notes are on the crystal's structure and ground state.", "The ground state's moments on protactinium are the spins alone, without the orbital moments that spin–orbit coupling brings. The real moments on protactinium, and their order, may be quite different, or they may vanish."]}, "run_times": {"this_property": ["r²SCAN+rVV10 single point with electric field gradients, 2 runs (24 atoms, spin-polarised): 5.1 min (147 k-points) and 8.4 min (300 k-points) on 16 vCPUs (Intel Xeon)."]}}